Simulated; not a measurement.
{"formula": "Cs3La2BiTe6", "space_group": "C2/m", "property": "orbital make-up of the electronic states", "method": {"name": "r²SCAN+rVV10, with Löwdin's projections of the states", "program": "our DFT code", "known_error": "In our tests on 61 crystals, our DFT code and VASP agreed within 0.05 eV on a centre and 1 point on a share nine times in ten, but another choice of orbitals often changes a share by 10 to 60% of itself, and typically moves a centre by 0.1 eV, or by 0.3 for an early metal's d and 0.7 for a metal's p."}, "notes": ["Our DFT code projects the states on free atoms' orbitals, made orthogonal by Löwdin's method, and our own script averages over energy, so counts and shares are approximate.", "A shell's centre is the mean energy of the middle 80% of its filled states, over all its element's atoms, and its marks are the means around their 10% and 90% points. Its count includes its share of the bonds, so a formally empty shell has one too.", "Energies are from the valence-band top, and states are counted down to −12 eV, or −17 for Cs 5p, La 5d, Bi 6s, Bi 6p, Te 5s and Te 5p. A shell may have gaps between its marks, so its centre is a mean and needn't be a level. Weight in a distant band can pull a mark far out, and the centre too.", "The shares of the highest filled and the lowest empty state are means over any states that are degenerate with them. Those within 0.3 eV can differ, since a flatter band nearby can outweigh that state.", "The rest of the states lies in shells that aren't named, such as most elements' outer s, or in no orbital, as between the atoms. Most metals' empty p shells aren't projected on, so their neighbours' counts and shares take in part of that weight.", "The empty d shell of Cs isn't projected on, so the other atoms' shares take in part of that weight.", "The d shell of La is wide enough to take in part of the neighbours' states, so its weight in the filled states can be too high.", "The f shell of La is empty in the free atom, so its count is mixed in from other states, and its weight in the filled states depends much on the projection.", "r²SCAN puts the empty f levels of La too low, so their share of the lowest empty states can be too high.", "These states are calculated without spin–orbit coupling, which would split Bi 6p, Cs 5p and Te 5p.", "The remaining notes are on the crystal's structure and ground state.", "Without spin–orbit coupling, the gap in r²SCAN+rVV10 of a compound of Pb, Bi or Po can be far wider than the real one, as it is in PbTe and Bi₂Te₃.", "With spin–orbit coupling a gap in r²SCAN+rVV10 is usually too narrow, so it needn't be nearer the real one than the gap without."], "values": {"filled_shells": {"Cs 5p": {"electrons_per_atom": 6.0, "centre_eV": -8.2, "lower_mark_eV": -8.6, "upper_mark_eV": -8.0}, "La 5d": {"electrons_per_atom": 1.8, "centre_eV": null, "lower_mark_eV": null, "upper_mark_eV": -0.6}, "La 4f": {"electrons_per_atom": 0.2, "centre_eV": -0.47, "lower_mark_eV": -2.6, "upper_mark_eV": -0.1}, "Bi 6s": {"electrons_per_atom": 2.0, "centre_eV": -10.16, "lower_mark_eV": -11.4, "upper_mark_eV": -4.2}, "Bi 6p": {"electrons_per_atom": 2.4, "centre_eV": null, "lower_mark_eV": null, "upper_mark_eV": -1.8}, "Te 5s": {"electrons_per_atom": 1.8, "centre_eV": -9.57, "lower_mark_eV": -10.3, "upper_mark_eV": -8.3}, "Te 5p": {"electrons_per_atom": 4.8, "centre_eV": -1.02, "lower_mark_eV": -2.4, "upper_mark_eV": -0.2}}, "shares_within_0.3_eV_of_the_valence_band_top_percent": {"Te 5p": 89, "La 4f": 3, "La 5d": 2, "Bi 6s": 2, "the rest": 3}, "shares_within_0.3_eV_of_the_conduction_band_bottom_percent": {"La 5d": 51, "Bi 6p": 15, "Te 5p": 7, "La 4f": 7, "Te 5s": 1, "the rest": 18}, "shares_of_the_highest_filled_state_percent": {"Te 5p": 89, "La 4f": 5, "Bi 6p": 2, "La 5d": 2, "the rest": 2}, "shares_of_the_lowest_empty_state_percent": {"La 5d": 60, "Te 5p": 5, "La 4f": 1, "the rest": 33}}, "structure": {"cell": {"a": 8.117, "b": 14.063, "c": 9.261, "beta": 107.01}, "sites": [["Cs", "2a", 0, 0, 0], ["Cs", "4g", 0, 0.3311, 0], ["La", "4h", 0, 0.1664, 0.5], ["Bi", "2d", 0, 0.5, 0.5], ["Te", "4i", 0.2392, 0, 0.6982], ["Te", "8j", 0.2292, 0.3364, 0.697]], "relaxed_in": "r²SCAN+rVV10", "starting_structure": "a calculated one from the Alexandria database"}, "ground_state": {"method": "r²SCAN+rVV10", "program": "our DFT code", "energy_above_hull_meV_per_atom": 8, "magnetic_order": "none"}, "notes_on_the_results": {"notes": ["Part of La 5d lies far down, among the s bands, which pull its lower mark down to −8.3 eV, and can pull its centre too, which comes out at −1.82 eV, so neither is given as a value.", "Part of Bi 6p lies far down, among the s bands, which pull its lower mark down to −7.8 eV, and can pull its centre too, which comes out at −2.85 eV, so neither is given as a value.", "The highest energy at which Cs 5p holds most of the states is −7.78 eV, and the next band begins 5.00 eV above that."]}, "run_times": {"this_property": ["Our DFT code, r²SCAN+rVV10 single point with density of states (12 atoms, 48 k-points, 448-point k-mesh for the density of states): 27 s on 16 vCPUs (AMD EPYC)."]}}